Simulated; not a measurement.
{"step": "C• + H₂ → C–H + H", "site": "a dangling bond on C, backed by three Si", "place": "0.8 Å into the 4H-SiC from interface 2, the C face, (000-1), of 4H-SiC under SiO₂", "stack": "SiO₂ on the polar faces of 4H-SiC (model 4)", "series": ["the step X• + H₂ → X–H + H (X is the site's own atom), at the dangling bonds in a stack of SiO₂ on the polar faces of 4H-SiC (model 4)"], "model": "The clean cell has 280 atoms and is 11.1 × 11.1 Å in the plane. It repeats 15 Å of 4H-SiC and 11 Å of amorphous SiO₂, with no vacuum. In the plane the 4H-SiC has r²SCAN's lattice constant (a = 3.078 Å). The film is one small, fully bonded network of about 2.3 g/cm³, which stands in for the glass. Interface 1 has 11 Si–O bonds to the film, with one C adatom on a hollow between three Si (the H3 site) and one C atom on a Si site of the top plane. Interface 2 has six C–Si and three C–O bonds to the film. The cell is one of 48 networks that were annealed by switching bonds under a model of springs, with eight H atoms on chosen sorts of site. The learned potential PET-MAD relaxed the lowest, and r²SCAN chose among eight for a low energy, a clean gap, a small field in the channel and a usual density. The cell was aged until 47 anneals and pushes with PET-MAD proposed nothing that r²SCAN put 0.01 eV lower. r²SCAN then relaxed its atoms and its period. A real interface has many local structures, and this is only one.", "method": "Plane-wave PAW DFT in our DFT code, with waves that fade out about a cutoff of 510 eV and end at 561, the one k-point (¼, ¼, ¼) and 0.01 eV of Gaussian smearing. A model of springs sketched routes for this step, with its possible partners and the sides from which they meet. PET-MAD and another learned potential followed those, and proposed 3 routes. The meta-GGA r²SCAN took a single point at each one's top, and relaxed the ends of each, with all atoms free in a fixed lattice. It ran a climbing-image nudged elastic band of five inner images on 1 of them. The screened hybrid HSE06 then relaxed that route's ends and band again. The values in the double range-separated hybrid HISS and the long-range corrected hybrid LC-ωPBE are single points on HSE06's structures. The values in r²SCAN+rVV10 and the GGA RPBE are single points on r²SCAN's structures. The periodic images of each stage's fitted dipole are removed by this study's own model of layered dielectrics. Every functional's start, top and end were solved with a search for lower electronic states. This is one step at one site of one model, and another mechanism can be lower. The energies have no vibrations, tunnelling or temperature.", "known_errors": "Against 10 measured activation energies of H₂'s reaction with dangling bonds and of the H's loss, with zero-point terms, HSE06 was 0.35 eV off on average (16% of their size). That missed our marks, but beat predicting no change between like cases. The others' mean misses were: HISS 0.36 eV (17%), r²SCAN 0.39 eV (18%). At the Si and Ge of a channel, its barriers counted from H₂ in the gas were on average 0.33 eV too low (21%), and its energies to free an H atom 0.48 eV too high (18%). Some of the measured barriers count from H₂ dissolved in the oxide, which could move that first error by 0.1 eV (6%) either way. Those are all in Si, SiGe, SiC or SiO₂, and no other material's, passivant's or step's energy was checked. In 162 cases drawn at random, a wider search from another seed found a top over 0.1 eV lower in r²SCAN for 11, by up to 1.05 eV (65% of its barrier). In 124 cases, VASP's r²SCAN barrier on the same structures differed by 0.01 eV on average (0.9%). A site alone was relaxed once from the clean stack's structure, with no search for lower forms. ", "notes": ["In r²SCAN another route's end, with the products placed otherwise, lies 0.27 eV under this one's, so the barrier from there is that much higher."], "conventions": "The reaction energy is the end's less the start's. Each is this route's own local minimum, with the reactants or the products side by side, and their lowest form can lie well under it. Atoms keep their numbers in the clean stack, but for added ones and the site's own H, which follow those, and z runs across the layers. Each near atom is given in one periodic image, so a bond may cross the cell's edge. An IAO charge is an atom's charge in our DFT code's intrinsic atomic orbitals.", "bonds_in_HSE06": {"broken": ["H281–H282"], "formed": ["C3–H281"]}, "barrier_eV": {"HSE06": 0.1, "HISS": 0.19, "LC-ωPBE": 0.16, "r²SCAN": 0.12, "r²SCAN+rVV10": 0.11, "RPBE": 0.09}, "reverse_barrier_eV": {"HSE06": 0.21, "HISS": 0.31, "LC-ωPBE": 0.37, "r²SCAN": 0.15, "r²SCAN+rVV10": 0.16, "RPBE": 0.05}, "reaction_energy_eV": {"HSE06": -0.1, "HISS": -0.11, "LC-ωPBE": -0.2, "r²SCAN": -0.04, "r²SCAN+rVV10": -0.05, "RPBE": 0.04}, "eV over the neutral dangling bond alone and H₂ in the gas": {"start": {"HSE06": 0.7, "HISS": 0.65, "LC-ωPBE": 0.72, "r²SCAN": 0.63, "r²SCAN+rVV10": 0.52, "RPBE": 1.03}, "top": {"HSE06": 0.8, "HISS": 0.85, "LC-ωPBE": 0.88, "r²SCAN": 0.75, "r²SCAN+rVV10": 0.64, "RPBE": 1.12}, "end": {"HSE06": 0.6, "HISS": 0.54, "LC-ωPBE": 0.51, "r²SCAN": 0.6, "r²SCAN+rVV10": 0.47, "RPBE": 1.07}}, "eV over the neutral passivated site alone and a free H atom": {"start": {"HSE06": 0.54, "HISS": 0.53, "LC-ωPBE": 0.65, "r²SCAN": 0.29, "r²SCAN+rVV10": 0.22, "RPBE": 0.59}, "top": {"HSE06": 0.65, "HISS": 0.73, "LC-ωPBE": 0.82, "r²SCAN": 0.41, "r²SCAN+rVV10": 0.34, "RPBE": 0.67}, "end": {"HSE06": 0.44, "HISS": 0.42, "LC-ωPBE": 0.45, "r²SCAN": 0.25, "r²SCAN+rVV10": 0.17, "RPBE": 0.62}}, "reaction_energy_between_the_separated_parts_eV": {"HSE06": 0.16, "HISS": 0.12, "LC-ωPBE": 0.06, "r²SCAN": 0.34, "r²SCAN+rVV10": 0.3, "RPBE": 0.45}, "agreement_of_the_functionals": {"spread_of_the_barrier": "0.10 eV, or 100% of HSE06's barrier", "all_give_the_reaction_energy_one_sign": false}, "paths": {"HSE06": {"distance_along_it_angstrom": [0.0, 0.23, 0.47, 0.7, 0.93, 1.23, 1.47], "uncorrected_energy_eV": [0.0, 0.01, 0.05, 0.1, 0.0, -0.09, -0.1], "lengths_angstrom": {"C3–H281": [1.96, 1.83, 1.65, 1.36, 1.15, 1.11, 1.1], "H281–H282": [0.75, 0.76, 0.78, 0.9, 1.2, 1.53, 1.74]}}, "r²SCAN": {"distance_along_it_angstrom": [0.0, 0.25, 0.49, 0.73, 0.95, 1.2, 1.44], "uncorrected_energy_eV": [0.0, 0.01, 0.05, 0.12, 0.03, -0.02, -0.04], "lengths_angstrom": {"C3–H281": [1.97, 1.83, 1.65, 1.35, 1.15, 1.11, 1.1], "H281–H282": [0.75, 0.76, 0.78, 0.91, 1.21, 1.47, 1.7]}}}, "hydrogen's_vibrations_in_r²SCAN": {"moving_atoms_with_all_others_held": ["H281", "H282"], "harmonic_modes_per_cm": {"start": [349, 423, 533, 651, 744, 4162], "top": ["851i", 423, 683, 999, 1060, 1585], "end": [382, 417, 716, 919, 957, 2770], "H₂ in the gas": [4437]}, "zero_point_energy_to_add_eV": {"barrier": {"H": -0.131, "D": -0.093}, "top_over_H₂_in_the_gas": {"H": 0.02, "D": 0.01}, "reverse_barrier": {"H": -0.088, "D": -0.062}, "reaction_energy": {"H": -0.043, "D": -0.031}}}, "rates": {"about": "Estimates as (kT/h) exp(−barrier/kT), with any zero-point term above, and with no entropy or tunnelling. They are for atoms that already lie as at that end, so the supply of a reactant isn't in them. A barrier under 0.15 eV has none, nor has a path with no top between its ends, or an end that is held or that lies over a dip. The isotope ratio is from the harmonic partition functions of the modes above. An error of 0.1 eV is a factor of 18 at 125 °C, and of 6 at 400 °C.", "reverse at 125 °C": {"log10_per_second": {"HISS": 10.1, "LC-ωPBE": 9.3}, "spread_in_decades": 0.8, "rate_over_that_with_D_for_every_moving_H": 2.5}, "reverse at 400 °C": {"log10_per_second": {"HISS": 11.5, "LC-ωPBE": 11.0}, "spread_in_decades": 0.5, "rate_over_that_with_D_for_every_moving_H": 1.9}}, "electrons_in_HSE06": {"gap of 4H-SiC, eV": 3.13, "start": {"iao_charges": {"H281": -0.01, "H282": 0.03, "C3": -0.85}, "hirshfeld_spins": {"C3": 0.54}, "localised orbitals over the valence edge of 4H-SiC": [{"eV": -0.21, "spin": "up", "filling": 1.0, "largest_shares": {"C3": 0.2, "C36": 0.05, "C43": 0.04, "C44": 0.03}}, {"eV": 2.2, "spin": "down", "filling": 0.0, "largest_shares": {"C3": 0.46, "H281": 0.07}}]}, "top": {"iao_charges": {"H281": 0.08, "H282": 0.02, "C3": -0.91}, "hirshfeld_spins": {"C3": 0.34, "H282": 0.29, "H281": 0.07}, "localised orbitals over the valence edge of 4H-SiC": [{"eV": 0.12, "spin": "up", "filling": 1.0, "largest_shares": {"C3": 0.29, "H282": 0.26, "H281": 0.09, "C36": 0.04}}, {"eV": 2.74, "spin": "down", "filling": 0.0, "largest_shares": {"H282": 0.29, "C3": 0.28, "H281": 0.09}}]}, "end": {"iao_charges": {"H281": 0.19, "H282": 0.0, "C3": -0.99}, "hirshfeld_spins": {"H282": 0.64}, "localised orbitals over the valence edge of 4H-SiC": [{"eV": 4.26, "spin": "down", "filling": 0.0, "largest_shares": {"H282": 0.24}}]}}, "ends_in_HSE06": {"start": [{"atom": "H281", "bonds_angstrom": {"H282": 0.75}}, {"atom": "H282", "bonds_angstrom": {"H281": 0.75}}, {"atom": "C3", "bonds_angstrom": {"Si29": 1.841, "Si28": 1.846, "Si21": 1.848}, "bond_angles_degrees": [114.1, 116.1, 116.9]}], "end": [{"atom": "H281", "bonds_angstrom": {"C3": 1.1}}, {"atom": "H282", "bonds_angstrom": {}}, {"atom": "C3", "bonds_angstrom": {"H281": 1.1, "Si28": 1.864, "Si29": 1.864, "Si21": 1.874}, "bond_angles_degrees": [106.7, 107.2, 107.3, 110.5, 111.9, 113.0]}]}, "near_atoms_in_HSE06_angstrom": {"start": {"H282": [-0.13, -0.03, -0.34], "H281": [0.03, 0.08, 0.38], "C3": [0.36, 0.3, 2.3], "O270": [1.01, 2.08, -0.31], "O254": [-2.35, -0.45, -0.62], "O238": [-0.42, -2.43, -0.37], "O228": [1.99, -1.55, -0.39], "Si196": [-1.86, -1.86, 0.1], "O250": [1.0, 0.7, -2.43], "Si216": [1.07, -2.69, 0.22], "Si204": [2.02, 1.54, -1.45], "H189": [-2.69, 1.03, 1.06], "Si28": [-0.11, -1.44, 2.71], "Si29": [-0.94, 1.54, 2.68], "Si21": [2.1, 0.8, 2.68], "O251": [-1.91, 1.2, -2.71], "C2": [1.16, -2.67, 2.07], "C15": [-0.48, 3.22, 1.92], "C43": [-0.1, -1.45, 4.61], "C44": [-0.94, 1.53, 4.59], "C36": [2.07, 0.79, 4.6], "Si48": [0.35, 0.29, 5.2]}, "top, those over 0.1 Å from the start": {"H282": [0.0, 0.0, 0.0], "H281": [0.19, 0.14, 0.86]}, "end, those over 0.1 Å from the start": {"H282": [-0.11, -0.03, -0.61], "H281": [0.35, 0.27, 1.04], "C3": [0.36, 0.28, 2.14]}}, "run_times": ["r²SCAN relaxation in our DFT code (280 atoms): 35 s on 16 vCPUs (AMD EPYC).", "r²SCAN single point with a search for lower states in our DFT code (280 atoms): 129 s on 16 vCPUs (AMD EPYC).", "sketches of the reaction's routes from a model of springs: 4 s on 2 vCPUs (Intel Xeon).", "searches for saddles and their ends with a learned potential, and not DFT (281 atoms): 16 s on one shared H100.", "r²SCAN single point in our DFT code, 3 runs (281 atoms): 103 to 152 s each on 16 vCPUs (AMD EPYC 9755, Intel Xeon).", "r²SCAN relaxation of a reaction's end in our DFT code (281 atoms): 146 s on 16 vCPUs (AMD EPYC).", "r²SCAN relaxation of a reaction's end in our DFT code, 6 runs (279 to 281 atoms): 12 to 25 s each on one H100.", "search of the reaction's routes with the learned potential PET-MAD (281 atoms): 1,606 s on 16 vCPUs (AMD EPYC).", "r²SCAN elastic band in our DFT code (281 atoms): 74 s on one H100.", "r²SCAN single point with a search for lower states in our DFT code, 4 runs (279 to 281 atoms): 12 to 17 s each on one H100.", "HSE06 relaxation in our DFT code (280 atoms): 266 s on 16 vCPUs (AMD EPYC).", "HSE06 single point with a search for lower states in our DFT code (280 atoms): 32 s on one H200.", "HSE06 relaxation of a reaction's end in our DFT code, 3 runs (279 to 281 atoms): 20 to 25 s each on one H100.", "HSE06 elastic band in our DFT code (281 atoms): 151 s on one H100.", "HSE06 single point with a search for lower states in our DFT code, 4 runs (279 to 281 atoms): 29 to 37 s each on one H100.", "HISS single point with a search for lower states in our DFT code, 4 runs (279 to 281 atoms): 44 to 62 s each on one H100.", "HISS single point with a search for lower states in our DFT code (280 atoms): 51 s on one H200.", "RPBE single point with a search for lower states in our DFT code, 4 runs (279 to 281 atoms): 11 to 17 s each on one H100.", "RPBE single point with a search for lower states in our DFT code (280 atoms): 58 s on 16 vCPUs (AMD EPYC).", "r²SCAN+rVV10 single point with a search for lower states in our DFT code, 4 runs (279 to 281 atoms): 12 to 20 s each on one H100.", "r²SCAN+rVV10 single point with a search for lower states in our DFT code (280 atoms): 80 s on 16 vCPUs (AMD EPYC).", "LC-ωPBE single point with a search for lower states in our DFT code, 4 runs (279 to 281 atoms): 63 to 68 s each on one H100.", "LC-ωPBE single point with a search for lower states in our DFT code (280 atoms): 71 s on one H200.", "r²SCAN displacements of hydrogen in our DFT code, 3 runs (281 atoms): 776 to 1,434 s each on 16 vCPUs (AMD EPYC 9755, Intel Xeon)."]}